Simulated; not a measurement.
{"material": "amorphous SiO₂/largely crystalline HfO₂ with an oxide layer of 75% Rb and 25% Nb", "family": "dipole layers between amorphous silica and largely crystalline hafnia", "design": {"dopant": "Nb", "codopant": "Rb", "share": 75}, "added_cations_1e14_per_cm2": {"Nb": 1.81, "Rb": 5.44}, "method": "Learned potentials made this structure. NEP89 quenched the two films, and PET-MAD relaxed them, and then, with every mass set to 25 u, melted the middle of the stack at 5000 K, held it at 3200 K for 4.5 ps, cooled it to 1400 K in 9 ps and then to 100 K, and relaxed it. r²SCAN at 500 eV (PAW, Γ point, dipole correction) then relaxed it for up to 12 steps, towards 0.12 eV/Å. Atoms tagged 0 stayed where the potentials put them, and those tagged 2 moved as one body. The undoped stacks' and crystalline oxides' values were calculated beforehand in the DFT code, with the same PAW files. A threshold shift is the vacuum step of a blank, which is the same stack with a layer of HfO₂, less this stack's.", "check_against_measurements": "This method missed its check: for six elements, differences between mean shifts were 0.32 V off, where 0.25 was allowed and predicting no change gives 0.44. That supports a large change's direction, and not its size. The other quantities are unchecked. No measured shift was compared for Nb. No measured shift was compared for Rb.", "limits": "There is no silicon channel, gate metal or fixed charge, and the layer was put at the interface by hand. The potentials have no explicit long-range electrostatics. PET-MAD's energies favour large dipoles more than r²SCAN's do, so it probably exaggerates differences between layers. The slab's free faces can set its gap. The melt's height is fixed by an assumed volume for each oxide, which the added thickness mostly repeats.", "note": "This is one small glass. Its step scatters from glass to glass by 0.6 to 1.2 V, depending on the layer, so only the mean of many is a prediction. A state's shares are as the DFT code divides it among the atoms, and another division would give other shares.", "zero_of_the_shifts": "The blank only adds HfO₂ to HfO₂, which should shift nothing, yet its vacuum step lies 0.26 ± 0.05 V from that of the stack with no layer, for an unknown cause. So the zero of these shifts is unsure by about that much, and those from the blank were mostly more negative than the measured ones.", "threshold_shift_of_all_cells_V": {"mean": -1.664, "standard_error": 0.115, "cells": 126, "mean_from_the_stack_with_no_layer": -1.396}, "r2SCAN": {"vacuum_step_hafnia_less_silica_eV": -0.487, "slab_gap_eV": 3.497, "highest_filled_state_shares": {"O": 0.93, "Si": 0.0, "Hf": 0.05, "Rb": 0.02, "Nb": 0.0}, "lowest_empty_state_shares": {"O": 0.35, "Si": 0.01, "Hf": 0.03, "Rb": 0.01, "Nb": 0.59}, "threshold_shift_V": -0.882, "largest_force_left_eV_per_angstrom": 0.107, "dopants": {"Nb": {"effective_coordination_number": 5.21, "oxygen_bond_angstrom": 1.96, "share_of_its_oxygens_on_Si": 0.18, "share_of_its_oxygens_on_Hf": 0.82}, "Rb": {"effective_coordination_number": 5.73, "oxygen_bond_angstrom": 2.959, "share_of_its_oxygens_on_Si": 0.42, "share_of_its_oxygens_on_Hf": 0.58}}, "Si_O_Si_bridges": 46, "oxygens_on_one_Si": 4, "O_O_bonds": 0}, "structure_from_the_learned_potentials": {"cell_angstrom": [10.5, 10.5, 30.0], "elements": "O O Si O O O O Si Si O O Si O O O Si O O Si Si Si O O Si O O O Si O O Si Si O O O O O Si Si O O O Si Si O O Si O O Si O O O O O O O O O Si O Si Si O O O O Si Si O O Si Hf O O O Hf Hf O O O Hf O Hf O Hf Hf O O Hf Hf O O O O Hf O O O O Hf Hf O Hf Hf O O O O O O O O O Hf Hf Hf Hf O O O O O Hf O O Hf O O O O Hf O O O Hf Hf O O O Hf O O O Rb Rb O Nb O O O O Nb O Rb Rb O Rb O Rb", "tags": "1000101110101100011011011111001100111011010100010001010111100101000010001122121211112122222221222112121221121122111212221221111111121222112212211111111111111111", "positions_angstrom": [[9.888, 2.553, 11.077], [0.514, 7.755, 8.248], [7.578, 5.099, 6.287], [5.448, 2.96, 7.641], [1.484, 9.373, 13.07], [6.96, 9.418, 6.07], [0.12, 7.874, 14.822], [8.792, 3.556, 11.819], [2.57, 0.597, 9.636], [1.35, 4.02, 5.702], [2.683, 1.129, 13.754], [0.034, 3.964, 6.687], [1.266, 1.541, 9.599], [9.212, 7.886, 11.693], [3.249, 5.728, 5.933], [6.077, 6.374, 8.541], [7.47, 6.648, 5.713], [9.856, 6.156, 9.928], [10.296, 1.25, 10.207], [3.808, 7.034, 6.697], [6.171, 3.318, 10.765], [7.714, 3.716, 10.539], [5.039, 7.69, 5.868], [9.126, 9.532, 11.757], [1.086, 6.626, 11.894], [7.808, 10.109, 10.96], [6.135, 1.655, 10.788], [5.197, 5.832, 11.516], [6.71, 7.757, 7.974], [0.316, 5.029, 7.878], [6.524, 0.182, 10.088], [2.711, 10.362, 12.743], [4.504, 6.445, 8.071], [2.979, 3.756, 7.774], [8.181, 3.016, 13.159], [2.832, 0.332, 11.202], [9.397, 5.115, 12.192], [4.164, 3.02, 8.598], [9.979, 6.469, 11.497], [10.342, 10.366, 11.065], [4.05, 3.232, 5.45], [2.025, 6.111, 9.557], [5.555, 2.891, 6.035], [0.207, 9.286, 14.149], [9.461, 0.794, 8.881], [3.743, 1.508, 9.006], [9.966, 0.881, 7.351], [5.396, 9.552, 10.525], [0.534, 10.145, 7.039], [2.902, 4.169, 6.183], [2.411, 9.718, 8.778], [5.99, 6.18, 10.129], [6.595, 4.036, 5.523], [5.808, 4.399, 12.036], [0.008, 2.388, 7.075], [9.316, 9.805, 13.349], [5.427, 7.304, 12.266], [3.575, 5.609, 11.608], [3.27, 8.041, 10.959], [0.559, 6.25, 8.889], [9.084, 4.483, 6.121], [4.634, 8.639, 11.647], [1.488, 8.949, 7.692], [4.84, 3.723, 9.896], [8.576, 0.774, 6.541], [6.12, 1.372, 5.86], [6.996, 5.216, 7.822], [7.029, 0.372, 6.796], [2.467, 6.635, 11.011], [2.605, 8.134, 6.807], [6.599, 0.377, 8.42], [6.583, 7.89, 6.349], [1.939, 2.167, 19.102], [0.137, 9.106, 20.088], [6.538, 5.536, 24.542], [1.619, 0.288, 22.736], [4.631, 4.087, 16.759], [2.73, 9.035, 23.018], [5.517, 9.071, 20.565], [9.396, 3.787, 22.537], [2.945, 5.292, 17.064], [2.173, 5.518, 18.928], [6.158, 9.601, 17.023], [9.605, 3.62, 20.244], [4.096, 2.038, 24.506], [4.876, 0.604, 17.267], [0.144, 0.285, 24.123], [4.149, 0.289, 22.542], [9.344, 2.038, 24.497], [2.733, 2.038, 23.027], [7.98, 5.536, 23.014], [9.343, 5.541, 24.493], [6.54, 9.031, 24.542], [3.347, 0.635, 18.706], [1.287, 2.036, 24.55], [5.395, 0.282, 24.127], [4.146, 3.785, 22.543], [8.149, 9.035, 20.873], [4.783, 4.547, 14.966], [6.865, 3.784, 22.735], [4.318, 0.34, 20.511], [5.393, 7.283, 24.12], [8.522, 5.461, 20.638], [5.394, 3.784, 24.128], [7.982, 2.035, 23.02], [2.987, 5.482, 20.842], [6.268, 3.943, 19.44], [1.616, 3.786, 22.737], [0.452, 6.492, 19.229], [3.159, 7.338, 18.95], [9.394, 7.285, 22.531], [6.866, 0.284, 22.733], [8.627, 3.31, 18.617], [8.325, 0.277, 18.795], [4.594, 3.888, 20.554], [0.141, 3.786, 24.126], [7.016, 2.111, 19.206], [2.73, 5.538, 23.02], [1.286, 5.538, 24.544], [9.398, 0.29, 22.535], [8.25, 7.461, 18.767], [4.144, 7.283, 22.536], [6.539, 2.032, 24.546], [6.859, 5.846, 19.02], [0.258, 1.688, 20.106], [3.766, 2.107, 16.129], [9.503, 0.149, 20.423], [2.924, 1.989, 20.923], [0.9, 3.939, 19.325], [3.491, 3.616, 18.877], [8.286, 2.058, 20.901], [0.141, 7.285, 24.118], [3.1, 9.049, 20.96], [1.613, 7.286, 22.726], [4.096, 9.034, 24.492], [7.98, 9.035, 23.012], [6.908, 9.132, 18.941], [5.499, 2.055, 20.769], [6.864, 7.285, 22.725], [1.288, 9.033, 24.542], [9.587, 7.394, 20.309], [9.345, 9.036, 24.488], [4.094, 5.538, 24.498], [6.199, 5.316, 17.231], [4.591, 7.521, 16.141], [0.91, 8.654, 17.479], [3.254, 10.043, 16.23], [4.314, 7.526, 20.379], [1.294, 1.755, 17.151], [5.466, 5.864, 20.616], [0.56, 0.015, 15.205], [6.048, 2.262, 17.275], [2.238, 0.961, 15.709], [5.677, 7.478, 18.782], [1.915, 5.577, 14.47], [8.983, 1.806, 16.07], [4.158, 9.543, 12.92], [7.479, 5.515, 14.594], [5.811, 0.413, 19.078], [5.528, 2.097, 13.788]]}, "structure_after_r2SCAN": {"cell_angstrom": [10.5, 10.5, 30.0], "elements": "O O Si O O O O Si Si O O Si O O O Si O O Si Si Si O O Si O O O Si O O Si Si O O O O O Si Si O O O Si Si O O Si O O Si O O O O O O O O O Si O Si Si O O O O Si Si O O Si Hf O O O Hf Hf O O O Hf O Hf O Hf Hf O O Hf Hf O O O O Hf O O O O Hf Hf O Hf Hf O O O O O O O O O Hf Hf Hf Hf O O O O O Hf O O Hf O O O O Hf O O O Hf Hf O O O Hf O O O Rb Rb O Nb O O O O Nb O Rb Rb O Rb O Rb", "tags": "1000101110101100011011011111001100111011010100010001010111100101000010001122121211112122222221222112121221121122111212221221111111121222112212211111111111111111", "positions_angstrom": [[9.877, 2.531, 11.071], [0.514, 7.755, 8.248], [7.578, 5.099, 6.287], [5.448, 2.96, 7.641], [1.486, 9.357, 13.029], [6.96, 9.418, 6.07], [0.161, 7.817, 14.77], [8.775, 3.539, 11.797], [2.572, 0.596, 9.642], [1.35, 4.02, 5.702], [2.668, 1.116, 13.752], [0.034, 3.964, 6.687], [1.262, 1.532, 9.605], [9.206, 7.864, 11.658], [3.249, 5.728, 5.933], [6.077, 6.374, 8.541], [7.47, 6.648, 5.713], [9.86, 6.137, 9.923], [10.294, 1.231, 10.211], [3.808, 7.034, 6.697], [6.172, 3.31, 10.77], [7.71, 3.715, 10.509], [5.039, 7.69, 5.868], [9.131, 9.507, 11.749], [1.083, 6.607, 11.883], [7.81, 10.1, 10.963], [6.142, 1.648, 10.783], [5.196, 5.825, 11.51], [6.71, 7.757, 7.974], [0.316, 5.029, 7.878], [6.526, 0.175, 10.095], [2.713, 10.356, 12.745], [4.504, 6.445, 8.071], [2.979, 3.756, 7.774], [8.134, 2.982, 13.113], [2.844, 0.332, 11.201], [9.393, 5.084, 12.171], [4.164, 3.02, 8.598], [9.976, 6.445, 11.497], [10.343, 10.337, 11.043], [4.05, 3.232, 5.45], [2.026, 6.116, 9.548], [5.555, 2.891, 6.035], [0.234, 9.246, 14.132], [9.461, 0.794, 8.881], [3.743, 1.508, 9.006], [9.966, 0.881, 7.351], [5.398, 9.543, 10.523], [0.534, 10.145, 7.039], [2.902, 4.169, 6.183], [2.411, 9.718, 8.778], [5.992, 6.172, 10.123], [6.595, 4.036, 5.523], [5.809, 4.395, 12.026], [0.008, 2.388, 7.075], [9.333, 9.762, 13.337], [5.418, 7.294, 12.258], [3.576, 5.591, 11.59], [3.271, 8.028, 10.952], [0.559, 6.25, 8.889], [9.084, 4.483, 6.121], [4.632, 8.63, 11.644], [1.488, 8.949, 7.692], [4.845, 3.716, 9.891], [8.576, 0.774, 6.541], [6.12, 1.372, 5.86], [6.996, 5.216, 7.822], [7.029, 0.372, 6.796], [2.467, 6.623, 11.011], [2.605, 8.134, 6.807], [6.599, 0.377, 8.42], [6.583, 7.89, 6.349], [1.902, 2.142, 19.107], [0.086, 9.082, 20.07], [6.512, 5.509, 24.551], [1.594, 0.261, 22.745], [4.589, 4.055, 16.783], [2.704, 9.008, 23.027], [5.488, 9.031, 20.594], [9.37, 3.759, 22.547], [2.897, 5.26, 17.068], [2.131, 5.488, 18.936], [6.15, 9.582, 17.025], [9.572, 3.587, 20.257], [4.07, 2.011, 24.516], [4.853, 0.558, 17.28], [0.118, 0.257, 24.132], [4.124, 0.261, 22.551], [9.319, 2.01, 24.507], [2.707, 2.01, 23.036], [7.954, 5.508, 23.023], [9.317, 5.513, 24.503], [6.514, 9.004, 24.552], [3.302, 0.607, 18.709], [1.261, 2.009, 24.559], [5.369, 0.255, 24.136], [4.121, 3.758, 22.552], [8.112, 9.016, 20.873], [4.736, 4.493, 14.976], [6.84, 3.756, 22.744], [4.266, 0.296, 20.516], [5.368, 7.255, 24.13], [8.479, 5.432, 20.648], [5.368, 3.756, 24.137], [7.956, 2.007, 23.029], [2.954, 5.451, 20.839], [6.215, 3.905, 19.46], [1.591, 3.758, 22.746], [0.412, 6.459, 19.238], [3.13, 7.305, 18.951], [9.368, 7.257, 22.54], [6.84, 0.257, 22.742], [8.587, 3.281, 18.641], [8.285, 0.26, 18.806], [4.545, 3.845, 20.563], [0.116, 3.758, 24.135], [6.963, 2.075, 19.24], [2.704, 5.51, 23.03], [1.26, 5.511, 24.553], [9.372, 0.262, 22.544], [8.22, 7.428, 18.779], [4.118, 7.256, 22.546], [6.513, 2.005, 24.556], [6.829, 5.802, 19.052], [0.224, 1.651, 20.098], [3.743, 2.082, 16.135], [9.466, 0.126, 20.436], [2.892, 1.974, 20.92], [0.865, 3.909, 19.34], [3.458, 3.588, 18.868], [8.254, 2.026, 20.91], [0.116, 7.258, 24.127], [3.07, 9.024, 20.958], [1.587, 7.259, 22.735], [4.071, 9.006, 24.502], [7.954, 9.007, 23.022], [6.882, 9.095, 18.974], [5.465, 2.01, 20.781], [6.838, 7.258, 22.734], [1.262, 9.005, 24.552], [9.552, 7.37, 20.316], [9.32, 9.009, 24.497], [4.069, 5.511, 24.507], [6.163, 5.274, 17.261], [4.576, 7.475, 16.155], [0.941, 8.612, 17.493], [3.234, 10.015, 16.224], [4.285, 7.485, 20.381], [1.251, 1.73, 17.138], [5.433, 5.828, 20.637], [0.564, -0.037, 15.193], [6.012, 2.226, 17.294], [2.221, 0.946, 15.72], [5.65, 7.446, 18.803], [1.833, 5.429, 14.506], [8.876, 1.523, 16.2], [4.157, 9.535, 12.914], [7.427, 5.386, 14.641], [5.762, 0.359, 19.091], [5.499, 2.074, 13.812]]}, "run_times": ["melt and quench of 2 cells with the learned potential PET-MAD, 64 runs (160 atoms): 2,134 to 6,205 s each on 4 vCPUs (AMD EPYC, Intel Xeon).", "r²SCAN relaxation, 126 runs (160 atoms): 122 to 906 s each on 16 vCPUs (AMD EPYC, Intel Xeon).", "HSE06 single point, 4 runs (160 atoms): 405 to 897 s each on 16 vCPUs (AMD EPYC, Intel Xeon)."]}